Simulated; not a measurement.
{"formula": "V9Se8", "space_group": "P1", "property": "band gap and magnetic moments under pressure", "method": {"name": "r²SCAN, from cells of slightly less and more volume with the shape and atoms relaxed, at 0 K", "program": "dft", "known_error": "In our tests of r²SCAN on nine mostly stiff crystals without moments, the gap's dE/d ln V was on average 1.0 eV from the measured one and its dE/dP 7 meV per GPa, though a soft crystal's error per GPa can be many times that, and those tests say nothing of a magnet's slopes."}, "notes": ["The remaining notes are on the crystal's structure and ground state.", "r²SCAN can choose the wrong magnetic order, or give one to a crystal that really has none."], "caution": "Some of these results are doubtful; see the notes after them.", "structure": {"cell": {"a": 6.75, "b": 6.986, "c": 7.318, "alpha": 74.93, "beta": 74.44, "gamma": 88.69}, "sites": [["V", "1a", 0, 0, 0], ["V", "1a", 0.0105, 0.9862, 0.5021], ["V", "1a", 0.178, 0.3723, 0.862], ["V", "1a", 0.2243, 0.3824, 0.3466], ["V", "1a", 0.6702, 0.2269, 0.0262], ["V", "1a", 0.8502, 0.6155, 0.3878], ["V", "1a", 0.8457, 0.6028, 0.8821], ["V", "1a", 0.919, 0.2952, 0.6656], ["V", "1a", 0.9276, 0.3014, 0.2197], ["Se", "1a", 0.136, 0.6364, 0.5542], ["Se", "1a", 0.1389, 0.6446, 0.0562], ["Se", "1a", 0.2633, 0.1175, 0.6501], ["Se", "1a", 0.2693, 0.1106, 0.1577], ["Se", "1a", 0.5895, 0.4897, 0.7298], ["Se", "1a", 0.6051, 0.4985, 0.2244], ["Se", "1a", 0.7232, 0.9568, 0.829], ["Se", "1a", 0.7243, 0.9672, 0.3355]], "relaxed_in": "r²SCAN", "starting_structure": "a guess, made by putting other elements into another crystal's structure, and relaxing or resizing it with learned potentials"}, "values": {"gap_slope_with_pressure_meV_per_GPa": 0.8, "gap_slope_with_log_volume_eV": -0.05, "least_direct_gap_slope_with_log_volume_eV": 0.56, "log_moment_slope_with_log_volume": 0.92, "hydrostatic_bulk_modulus_GPa": 58.0}, "ground_state": {"method": "r²SCAN", "program": "dft", "energy_above_hull_meV_per_atom": 97, "band_gap_eV": 0.31, "magnetic_order": "antiferromagnetic"}, "notes_on_the_results": {"notes": ["With 1% less and more volume (steps of 0.01 in ln V), and the shape and atoms relaxed, in the same magnetic order, the pressure changes by +0.59 and −0.56 GPa, which is a bulk modulus of 58.0 GPa. Each 1% of volume changes a by 0.40%, b by 0.29% and c by 0.29%, and the angles too.", "The r²SCAN gap changes by +1 meV when squeezed and by 0 meV when stretched, so dE/d ln V is −0.05 eV and dE/dP is 0.8 meV per GPa.", "The least direct gap changes by −6 meV when squeezed and by +6 meV when stretched, so its dE/d ln V is 0.56 eV and its dE/dP is −9.7 meV per GPa.", "The integral of the spin density's size, which is 1.16 μB per atom, changes by −0.94% when squeezed and by +0.91% when stretched, so d ln m/d ln V is 0.92.", "A slope of under 1 eV in the volume is within the method's error, so even its sign is unsure.", "The remaining notes are on the crystal's structure and ground state.", "Without a U, the gap in r²SCAN of a compound with moments on an open d shell can be several times too narrow."]}, "run_times": {"this_property": ["r²SCAN relaxation in a fixed cell, 9 runs (34 atoms, 80 k-points, spin-polarised): from 1.9 min (1 step) to 5.4 min (6 steps) on 16 vCPUs (AMD EPYC), summing to 38 min.", "r²SCAN single point with band energies, 3 runs (34 atoms, 80 k-points, spin-polarised): from 2.0 min (bands at 40 k-points) to 3.0 min (bands at 44 k-points) on 16 vCPUs (AMD EPYC), summing to 7.5 min.", "Together these used 12 vCPU-hours."]}}